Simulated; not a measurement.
{"formula": "AlAsBr6", "space_group": "C2/m", "property": "spin–orbit splittings at the band edges", "method": {"name": "r²SCAN with spin–orbit coupling", "program": "dft", "known_error": "In our tests on 11 semiconductors with no atom heavier than tellurium, r²SCAN's split-off energies were typically 5% under the measured ones (in Carrier and Wei, arXiv:cond-mat/0403409), while its gaps are usually too narrow, and its spin splittings have had only one test against measurement (Sakano et al., arXiv:1205.3005)."}, "notes": ["The bands, and so the gap, were made self-consistent with spin–orbit coupling, with no atom moved.", "The crystal has an inversion, which with time reversal keeps every level twofold, so no band's spins are split.", "Coordinates of k are in the reciprocal axes of the conventional cell.", "The remaining notes are on the crystal's structure and ground state.", "In a crystal of molecules, the gap in r²SCAN+rVV10 was typically 35 to 45% narrower than by G₀W₀ in our tests."], "caution": "The crystal's structure or ground state is in some doubt; see the notes after the results.", "values": {"r²SCAN_gap_without_the_coupling_eV": 2.8, "r²SCAN_gap_with_the_coupling_eV": 2.74, "valence_top_at": "near k = (0, 0.75, 0)", "conduction_bottom_at": "zone-boundary point k = (1, 0, −0.5)", "valence_spin_splitting_meV": 0, "valence_spin_splitting_coefficient_α_eV_Å": 0, "conduction_spin_splitting_meV": 0, "conduction_spin_splitting_coefficient_α_eV_Å": 0}, "structure": {"cell": {"a": 14.166, "b": 11.915, "c": 6.631, "beta": 113.87}, "sites": [["Al", "4i", 0.2015, 0, 0.3564], ["As", "4g", 0, 0.2048, 0], ["Br", "4i", 0.1506, 0, 0.9771], ["Br", "4i", 0.3738, 0, 0.5458], ["Br", "8j", 0.1097, 0.3295, 0.9317], ["Br", "8j", 0.1262, 0.1594, 0.4421]], "relaxed_in": "r²SCAN+rVV10", "starting_structure": "a guess, made by putting other elements into another crystal's structure, and relaxing or resizing it with learned potentials"}, "ground_state": {"method": "r²SCAN+rVV10", "program": "dft", "energy_above_hull_meV_per_atom": 3, "magnetic_order": "none"}, "notes_on_the_results": {"notes": ["Without the coupling, neither edge is a threefold level that lies clear of the other bands, so no split-off energy is given.", "The remaining notes are on the crystal's structure and ground state.", "Learned potentials relaxed some other structures of this formula and put them higher, and DFT didn't calculate them, so one may still be lower."]}, "run_times": {"this_property": ["r²SCAN single point (16 atoms, 24 k-points): 11 s on 4 vCPUs (Intel Xeon).", "r²SCAN single point (16 atoms, 90 k-points): 10 s on 16 vCPUs (Intel Xeon).", "r²SCAN single point with band energies (16 atoms, 24 k-points, bands at 68 k-points): 15 s on 16 vCPUs (Intel Xeon).", "r²SCAN single point with band energies, 2 runs (16 atoms, 24 k-points): 16 s (bands at 18 k-points) and 16 s (bands at 15 k-points) on 4 vCPUs (Intel Xeon).", "r²SCAN+SOC single point with band energies (16 atoms, 24 k-points, with a search for the band edges over many further k-points): 18 s on 16 vCPUs (Intel Xeon).", "Together these used 14 vCPU-minutes."]}}